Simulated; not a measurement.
{"formula": "Sr3CuFe2O8", "space_group": "Pmmm", "property": "relaxed structure and formation energy", "method": {"name": "r²SCAN", "program": "dft", "known_error": "On oxides and halides in our tests, it missed measured formation enthalpies by 0.07 eV per atom and volumes by 1% on average. Its competing phases and elements may have used any of our builds. Put on one zero, their energies agreed within 0.13 meV per atom in nine of ten, but about one magnetic run in fifty ended in another state."}, "notes": ["A learned potential took the relaxation's first steps, and DFT finished it. No distortion of lower symmetry was looked for, except any that an order of spins or orbitals brings, so the crystal may be unstable against one.", "The hull is built from a list of measured and predicted phases of these elements, in the same method. Most of those were relaxed by a learned potential and then loosely by DFT, which in a few left the potential's cell as it was.", "In our tests the cohesive energies of 22 transition metals missed by 0.4 eV per atom on average, and a compound carries its elements' errors in proportion.", "The states at the Fermi level are averaged over about 0.1 eV.", "A label such as Sr1 counts that element's sites, in the structure's order.", "Our list of phases has no other structure of this formula, so none was compared.", "r²SCAN binds monovalent Cu in oxides too weakly against divalent Cu and the metal, by about 0.1 eV for each Cu atom in our test against measurement. So it makes Cu₂O unstable against CuO and Cu, though the real one is stable.", "Without a U, r²SCAN can turn an insulating oxide or halide with moments into a metal.", "r²SCAN can give a metal moments that are too large, or that the real one lacks, and can choose the wrong order."], "values": {"formation_energy_eV_per_atom": -2.178, "energy_above_hull_meV_per_atom": 14, "cohesive_energy_eV_per_atom": 5.13, "band_gap_eV": 0.0, "states_at_fermi_level_per_eV_per_atom": 0.14, "unenhanced_sommerfeld_coefficient_mJ_per_K2_per_mol_of_atoms": 0.32, "density_g_per_cm3": 5.61, "volume_Å3_per_atom": 11.96, "magnetic_order": "antiferromagnetic", "kind_of_order_is_decided_in_this_method": true, "net_moment_μB_per_formula_unit": 0.0, "dimensions_of_bonding": 3, "is_polar": false, "nearest_neighbours_Å": {"Cu–O": 1.87, "Fe–O": 1.88, "Sr–O": 2.64}, "neighbours": {"Sr1": "12 O (4 at 2.68, 4 at 2.70 and 4 at 2.74 Å) [SrO₁₂ cuboctahedron]", "Sr2": "10 O at 2.64 to 2.74 Å", "Cu": "4 O (2 at 1.87 and 2 at 1.93 Å) [CuO₄ square]", "Fe": "6 O at 1.88 to 1.95 Å [FeO₆ octahedron]", "O1": "2 Cu at 1.93 Å (180° apart) and 4 Sr at 2.74 Å", "O2, O3 and O4": "2 Fe at 1.88 to 1.94 Å (179 to 180° apart) and 4 Sr at 2.64 to 2.74 Å", "O5": "1 Cu at 1.87 Å, 1 Fe at 1.95 Å (Cu–O–Fe 180°) and 4 Sr at 2.70 Å"}, "shortest_distances_of_other_pairs_Å": {"Sr–Fe": 3.26, "Sr–Cu": 3.35, "Sr–Sr": 3.75, "Cu–Cu": 3.75, "Fe–Fe": 3.75, "Cu–Fe": 3.83}, "lowest_mixture_of_other_formulas": [{"formula": "Sr4Fe3O10", "space_group": "I4/mmm", "share_of_atoms": 0.607, "formation_energy_eV_per_atom": -2.388, "structure_is_from": "Alexandria"}, {"formula": "Sr2FeO4", "space_group": "I4/mmm", "share_of_atoms": 0.25, "formation_energy_eV_per_atom": -2.528, "structure_is_from": "the Materials Project"}, {"formula": "CuO", "space_group": "C2/c", "share_of_atoms": 0.143, "formation_energy_eV_per_atom": -0.771, "structure_is_from": "the Materials Project"}], "energy_above_that_mixture_meV_per_atom": 14}, "structure": {"cell": {"a": 3.755, "b": 3.868, "c": 11.53}, "sites": [["Sr", "1a", 0, 0, 0], ["Sr", "2q", 0, 0, 0.3271], ["Cu", "1h", 0.5, 0.5, 0.5], ["Fe", "2t", 0.5, 0.5, 0.168], ["O", "1d", 0.5, 0, 0.5], ["O", "1f", 0.5, 0.5, 0], ["O", "2r", 0, 0.5, 0.1689], ["O", "2s", 0.5, 0, 0.1663], ["O", "2t", 0.5, 0.5, 0.3374]], "relaxed_in": "r²SCAN", "before_relaxation": {"source": "a calculated one, made by putting other elements into a structure from the Materials Project or the Crystallography Open Database and relaxing it with the learned potential PET-OMat", "space_group": "Pmm2", "cell": {"a": 3.892, "b": 11.861, "c": 3.848}, "sites": [["Sr", "1a", 0, 0, 0], ["Sr", "2g", 0, 0.3234, 0.0014], ["Cu", "1d", 0.5, 0.5, 0.5165], ["Fe", "2h", 0.5, 0.1664, 0.5], ["O", "1b", 0, 0.5, 0.584], ["O", "1c", 0.5, 0, 0.4993], ["O", "2g", 0, 0.168, 0.5026], ["O", "2h", 0.5, 0.1709, 0.9998], ["O", "2h", 0.5, 0.3433, 0.4854]]}}, "notes_on_the_results": {"notes": ["The crystal's relaxation began in space group Pmm2 with 14 atoms in the primitive cell, and ended within 0.03 Å of the higher symmetry of space group Pmmm.", "Through its 12 O, Sr1 shares faces with 6 Sr and 8 Fe, and corners with 12 Sr. Through its 10 O, Sr2 shares faces with 5 Sr and 4 Fe, edges with 1 Sr and 4 Cu, and corners with 10 Sr. Through its 4 O, Cu shares edges with 8 Sr, and corners with 2 Cu (Cu–O–Cu 180°) and 2 Fe. Through its 6 O, Fe shares faces with 8 Sr, and corners with 1 Cu and 5 Fe (Fe–O–Fe 179 to 180°).", "The formation energy is relative to fcc Sr (ferromagnetic in r²SCAN, unlike the real metal; the moments lower that metal by about 8 meV per Sr atom), fcc Cu, ferromagnetic bcc Fe and O₂ molecules."]}, "run_times": {"relaxation_and_ground_state": ["r²SCAN single point, 11 runs (14 atoms): from 16 s (120 k-points, light settings) to 35 s (120 k-points, spin-polarised, light settings) on 4 vCPUs, summing to 4.8 min.", "r²SCAN single point, 16 runs (spin-polarised): from 12 s (28 atoms, 64 k-points, light settings) to 69 s (56 atoms, 32 k-points, light settings) on 16 vCPUs, summing to 6.0 min.", "r²SCAN relaxation, 10 runs (spin-polarised): from 31 s (14 atoms, 240 k-points, 6 steps) to 3.0 min (14 atoms, 240 k-points, 7 steps) on 16 vCPUs, summing to 11 min.", "r²SCAN single point with band energies (28 atoms, 308 k-points, bands at 134 k-points, spin-polarised): 89 s on 16 vCPUs (AMD EPYC).", "Together these used 5.2 vCPU-hours."]}}